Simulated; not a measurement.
{"formula": "ZnMn3Nb2O9", "space_group": "P3c1", "property": "a calculation that gave no result", "of": {"calculation": "magnetocrystalline anisotropy", "settings": {"functional": "r2SCAN", "self-consistent": false}}, "method": {"name": "magnetocrystalline anisotropy, for the crystal as relaxed in r²SCAN+U (U = 1.7 eV on Mn)", "program": "dft"}, "notes": ["The remaining notes are on the crystal's structure and ground state.", "In our tests on oxides of divalent Mn or Ni, the gap in r²SCAN with a U was mostly too narrow, by up to 1.8 eV.", "r²SCAN+U can choose the wrong magnetic order, or give one to a crystal that really has none."], "structure": {"cell": {"a": 5.281, "c": 14.339}, "sites": [["Zn", "2a", 0, 0, 0], ["Mn", "2a", 0, 0, 0.2178], ["Mn", "2b", "1/3", "2/3", 0.1849], ["Mn", "2b", "1/3", "2/3", 0.4019], ["Nb", "2c", "2/3", "1/3", 0.0611], ["Nb", "2c", "2/3", "1/3", 0.3452], ["O", "6d", 0.0035, 0.3605, 0.289], ["O", "6d", 0.329, 0.0225, 0.6167], ["O", "6d", 0.3786, 0.0575, 0.9533]], "relaxed_in": "r²SCAN+U (U = 1.7 eV on Mn)", "starting_structure": "a calculated one from the Materials Project"}, "ground_state": {"method": "r²SCAN+U", "program": "dft", "energy_above_hull_meV_per_atom": 11, "magnetic_order": "ferrimagnetic"}, "notes_on_the_results": {"notes": ["The anisotropy is not settled, since the spins' response to spin–orbit coupling comes out unstable. An unstable response may be the method's fault, or the calculated collinear order may be no minimum."]}, "run_times": {"this_calculation": ["r²SCAN single point with force-theorem magnetic anisotropy, stopped by an error, 3 runs (30 atoms, 36 k-points, spin-polarised): 56 to 91 s each on 16 vCPUs (AMD EPYC), summing to 3.7 min."]}}